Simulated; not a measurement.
{"formula": "PrNi4Cd", "space_group": "F-43m", "property": "surface energy and work function", "of": {"face": "(3 1 1)", "terminations": ["Ni, with Pr at 0.81 Å beneath it as cut", "Cd, with 3 Ni at 0.27 Å beneath it as cut"]}, "method": {"name": "r²SCAN on a slab", "program": "our DFT code", "known_error": "In our r²SCAN tests on four faces of Fe and Ni, work functions were 0.25 to 1.0 eV too low, and Fe's mean surface energy matched measurement; other magnets' are untested."}, "notes": ["The slab was started in the crystal's magnetic order, and no other was tried at the face.", "The surface stress is rough: in our test on one face of a metal, it went from 0.8 to 1.9 N/m with the mesh and the thickness.", "The cut breaks 19.2 Pr–Ni (2.94 Å), 16.8 Ni–Cd (2.94 Å), 16.8 Ni–Ni (2.47 to 2.54 Å) and 7.2 Pr–Cd (3.07 Å) bonds per nm², for the two new faces together.", "The slab's two sides differ, so its energy and stress are their means, and any pair of numbers is in the order of the terminations.", "The slab is bare and stoichiometric. A learned potential (PET-OMat) chose its cut and starting positions, from which r²SCAN relaxed it, with its middle held. A reconstruction may have been missed, and no other thickness was tried.", "The remaining notes are on the crystal's structure and ground state.", "Pr is calculated as trivalent, with its 4f electrons held in the core, so their moment and levels are left out. Its PAW file is pslibrary's, regenerated with an added f projector that was set by agreement with VASP."], "caution": "The crystal's structure or ground state is in some doubt; see the notes after the results.", "values": {"mean_surface_energy_J_per_m2": 1.57, "work_function_eV": [3.47, 3.71], "mean_tensile_surface_stress_averaged_over_directions_N_per_m": 2.0, "outer_atoms_move_out_from_slab_middle_A": [{"Ni": -0.27}, {"Cd": 0.07}]}, "structure": {"cell": {"a": 7.092}, "sites": [["Pr", "4a", 0, 0, 0], ["Ni", "16e", 0.6232, 0.6232, 0.6232], ["Cd", "4c", 0.25, 0.25, 0.25]], "relaxed_in": "r²SCAN", "starting_structure": "a calculated one from the Materials Project", "slab": {"atoms": 30, "thickness_A": 10.7, "surface_cell": {"a": 5.01, "b": 8.69, "gamma": 106.8}}}, "ground_state": {"method": "r²SCAN", "program": "our DFT code", "energy_above_hull_meV_per_atom": 12, "magnetic_order_without_4f_moments": "ferromagnetic"}, "notes_on_the_results": {"notes": ["Another cut of this face gives 1.6 J/m², as the mean of its two sides.", "The remaining notes are on the crystal's structure and ground state.", "DFT often gives a metal weak moments, outside its 4f shells, that the real one lacks, so this one's may not be real. In the real crystal, ordered 4f spins can induce such weak moments, and set their order."]}, "run_times": {"this_property": ["The learned potential PET-OMat, first guess at the structure, which DFT may not use (6 atoms): 6 s on 4 vCPUs (Intel Xeon).", "The learned potential PET-OMat, screening and relaxations of candidate slabs, 3 runs (at most 96 atoms): from 28 s (1 face) to 2.5 min (7 faces) on 16 vCPUs (AMD EPYC), summing to 3.5 min.", "Our DFT code, r²SCAN relaxation in a fixed cell, 7 runs (spin-polarised, cell with vacuum): from 79 s (18 atoms, 64 k-points, 4 steps) to 14 min (60 atoms, 20 k-points, 5 steps) on 16 vCPUs (Intel Xeon), summing to 34 min.", "Our DFT code, r²SCAN single point, 11 runs (spin-polarised): from 59 s (18 atoms, 121 k-points, cell with vacuum) to 17 min (60 atoms, 42 k-points, cell with vacuum) on 16 vCPUs (Intel Xeon), summing to 62 min.", "Our DFT code, r²SCAN single point, 2 runs (6 atoms, spin-polarised): 6.4 min (1,936 k-points) and 7.6 min (2,299 k-points) on 4 vCPUs (Intel Xeon).", "Together these used 28 vCPU-hours.", "These runs were for 7 cuts of its faces together."]}}